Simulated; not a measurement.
{"material": "amorphous SiO₂/largely crystalline HfO₂ with an oxide layer of Dy, at 10.9×10¹⁴ cations/cm²", "family": "thinner and thicker dipole layers between amorphous silica and largely crystalline hafnia", "design": {"dopant": "Dy", "codopant": null, "share": 50, "cations": 12}, "added_cations_1e14_per_cm2": {"Dy": 10.88}, "method": "Learned potentials made this structure. NEP89 quenched the two films, and PET-MAD relaxed them, and then, with every mass set to 25 u, melted the middle of the stack at 5000 K, held it at 3200 K for 4.5 ps, cooled it to 1400 K in 9 ps and then to 100 K, and relaxed it. r²SCAN in our DFT code at 500 eV (PAW, Γ point, dipole correction) then relaxed it for up to 12 steps, towards 0.12 eV/Å. Atoms tagged 0 stayed where the potentials put them, and those tagged 2 moved as one body. The undoped stacks' and crystalline oxides' values were calculated beforehand in our DFT code, with the same PAW files. A threshold shift is the vacuum step of a blank, which is the same stack with a layer of HfO₂, less this stack's. The learned potential is poor for open 4f shells, so it melted Y in place of Dy, and only the DFT relaxation tells the two apart. There Dy is trivalent, with its 4f electrons held in the core, so their levels are left out of the gap. The blank's layer has as many cations as this one. What HSE06 adds to the blank is taken from a blank with eight. No cell was tested for whether bonds still join the silica to the hafnia.", "check_against_measurements": "At this dose the method failed its check. With La, Al and Y, mean shifts from the blank were 0.37 V off, where predicting no shift gives 0.29, though the three came out in the measured order. From the stack with no layer, which wasn't the check's zero, they were 0.20 V off. The measured values were interpolated or scaled from other doses, and the other elements and quantities are unchecked at this one. Measured with Dy alone, in other stacks: about −0.25 V from a 1 nm cap, of which an unknown share reached the interface (Van Elshocht et al., Journal of Vacuum Science and Technology B 27, 209, 2009).", "limits": "There is no silicon channel, gate metal or fixed charge, and the layer was put at the interface by hand. The potentials have no explicit long-range electrostatics. PET-MAD's energies favour large dipoles more than r²SCAN's do, so it probably exaggerates differences between layers. The slab's free faces can set its gap. The melt's height is fixed by an assumed volume for each oxide, which the added thickness mostly repeats.", "note": "This is one small glass. Its step scatters from glass to glass by 0.6 to 1.2 V, depending on the layer, so only the mean of many is a prediction. A state's shares are as our DFT code divides it among the atoms, and another division would give other shares.", "caution": "Some of these results are doubtful; see the notes after them.", "zero_of_the_shifts": "The blank only adds HfO₂ to HfO₂, which should shift nothing, yet its vacuum step lies 0.41 ± 0.05 V from that of the stack with no layer, for an unknown cause. So the zero of these shifts is unsure by about that much, and those from the blank were mostly more negative than the measured ones.", "threshold_shift_of_all_cells_V": {"mean": -0.648, "standard_error": 0.07, "cells": 127, "mean_from_the_stack_with_no_layer": -0.243}, "r2SCAN": {"vacuum_step_hafnia_less_silica_eV": -1.15, "slab_gap_eV": 4.444, "highest_filled_state_shares": {"O": 0.95, "Si": 0.0, "Hf": 0.05, "Dy": 0.0}, "lowest_empty_state_shares": {"O": 0.64, "Si": 0.06, "Hf": 0.04, "Dy": 0.26}, "threshold_shift_V": -0.874, "largest_force_left_eV_per_angstrom": 0.089, "dopants": {"Dy": {"effective_coordination_number": 4.98, "oxygen_bond_angstrom": 2.244, "share_of_its_oxygens_on_Si": 0.61, "share_of_its_oxygens_on_Hf": 0.33}}, "Si_O_Si_bridges": 37, "oxygens_on_one_Si": 22, "O_O_bonds": 0}, "structure_from_the_learned_potentials": {"cell_angstrom": [10.5, 10.5, 31.0], "elements": "O Si Si Si O O O Si O O O O O O O Si O O Si Si O O Si O O Si O O Si O Si O Si O Si O O O Si O O O O O Si Si O O O Si O O O O Si O O Si O O O O O Si O Si O Si Si Si O O O O O Hf O Hf O O Hf Hf Hf Hf Hf O O O Hf O O O O Hf O Hf O O O O O O O O O O O O O Hf O Hf Hf O Hf Hf O O O O Hf Hf O O O Hf O O Hf O Hf Hf Hf O O O Hf O O O O Hf O O O Dy Dy O O O O Dy O O O Dy Dy O Dy O O Dy Dy O Dy Dy Dy Dy O O O O O O", "tags": "111010100110101011000100100011101000011111101111011010101000010100111010111121111111212121222221221212221222122122211111211122211122221122122121111111111111111111111111111111", "positions_angstrom": [[0.69, 2.746, 15.23], [6.012, 8.53, 10.483], [1.871, 3.811, 14.973], [6.634, 8.382, 7.642], [8.355, 3.283, 13.31], [3.826, 2.789, 8.957], [6.702, 5.287, 13.869], [9.465, 2.589, 8.41], [0.504, 2.255, 7.946], [9.351, 5.579, 13.003], [2.067, 7.381, 9.877], [0.215, 10.23, 7.904], [1.902, 9.238, 11.718], [9.564, 5.928, 6.223], [6.83, 9.149, 11.677], [0.152, 10.073, 6.268], [6.954, 7.824, 14.694], [9.868, 10.255, 11.285], [8.408, 1.641, 5.973], [4.251, 2.934, 7.417], [5.741, 6.997, 7.644], [4.163, 1.91, 11.46], [5.97, 5.375, 7.565], [7.142, 5.053, 6.501], [8.665, 0.805, 14.203], [5.689, 0.572, 6.235], [8.088, 7.968, 7.099], [10.138, 7.206, 8.533], [10.436, 1.235, 10.988], [7.46, 4.796, 11.403], [6.226, 5.281, 10.502], [8.391, 1.663, 7.608], [3.789, 3.164, 10.57], [6.766, 9.087, 9.084], [2.854, 0.858, 6.281], [1.548, 0.157, 5.609], [4.211, 0.313, 5.565], [1.289, 0.991, 10.109], [0.485, 6.844, 9.872], [3.282, 3.29, 14.314], [4.888, 4.462, 11.026], [9.531, 5.878, 16.093], [2.534, 3.937, 11.295], [4.683, 4.481, 7.118], [2.958, 8.133, 11.033], [6.237, 6.438, 14.96], [4.607, 6.353, 14.853], [9.486, 2.243, 10.055], [3.076, 2.492, 6.356], [7.7, 2.107, 14.223], [0.355, 5.307, 10.207], [6.43, 4.784, 9.001], [10.334, 7.678, 11.144], [9.149, 4.119, 8.013], [7.077, 1.632, 16.961], [2.651, 0.53, 7.891], [1.468, 4.968, 13.78], [9.586, 7.378, 7.0], [9.504, 0.503, 5.575], [8.792, 3.213, 5.574], [6.974, 1.133, 5.384], [3.276, 7.166, 12.332], [6.045, 9.573, 6.729], [0.255, 9.031, 11.898], [5.433, 1.809, 7.272], [8.686, 4.574, 6.52], [0.343, 1.936, 12.367], [8.361, 6.468, 17.045], [7.952, 4.808, 12.939], [1.196, 0.878, 8.525], [8.474, 8.06, 17.354], [10.424, 8.464, 6.102], [8.466, 2.616, 21.879], [4.896, 5.18, 21.837], [8.326, 5.133, 21.828], [8.438, 6.548, 20.44], [10.138, 1.325, 23.8], [3.288, 3.896, 21.426], [8.544, 5.574, 18.401], [6.569, 5.564, 20.083], [5.047, 1.558, 19.765], [10.093, 3.911, 21.477], [10.17, 9.492, 21.446], [6.596, 9.404, 21.375], [6.638, 5.104, 25.189], [9.922, 8.07, 19.899], [4.89, 9.056, 25.553], [1.431, 3.1, 21.869], [4.89, 7.688, 24.083], [10.374, 5.726, 20.68], [3.134, 3.853, 23.603], [6.638, 6.571, 23.794], [10.142, 3.853, 23.606], [10.138, 5.102, 25.192], [3.136, 1.324, 23.798], [8.462, 1.516, 19.972], [4.886, 3.806, 25.554], [1.391, 9.052, 25.555], [6.723, 0.125, 16.47], [10.137, 6.572, 23.799], [3.955, 3.254, 19.61], [1.39, 3.805, 25.566], [1.388, 0.995, 25.615], [8.388, 0.999, 25.614], [0.293, 10.392, 16.626], [8.385, 6.25, 25.612], [6.645, 3.851, 23.606], [4.889, 0.997, 25.607], [4.943, 2.604, 21.92], [4.889, 2.438, 24.082], [6.646, 9.101, 23.6], [10.025, 9.274, 18.061], [1.388, 7.687, 24.08], [1.387, 6.249, 25.613], [8.389, 7.689, 24.081], [1.355, 7.033, 19.993], [8.368, 1.704, 17.929], [1.426, 10.472, 21.4], [9.921, 0.093, 19.539], [1.307, 7.966, 21.91], [10.138, 10.349, 25.186], [3.078, 9.408, 21.549], [4.92, 8.022, 21.99], [4.534, 6.058, 18.42], [3.14, 6.573, 23.798], [6.641, 10.352, 25.185], [10.14, 9.101, 23.599], [8.38, 10.493, 21.55], [6.6, 4.059, 21.571], [8.246, 7.937, 21.902], [1.388, 2.44, 24.089], [8.39, 2.442, 24.087], [3.138, 10.348, 25.185], [8.394, 3.807, 25.564], [2.023, 4.573, 16.382], [4.037, 8.6, 16.643], [3.137, 5.101, 25.19], [6.642, 1.323, 23.795], [4.752, 0.027, 21.23], [4.89, 6.249, 25.616], [8.392, 9.055, 25.556], [4.717, 6.66, 20.414], [3.138, 9.1, 23.598], [6.744, 2.89, 19.917], [6.286, 1.581, 13.674], [10.485, 4.279, 17.706], [5.765, 9.302, 17.912], [4.124, 0.263, 18.489], [3.222, 8.131, 19.988], [6.74, 0.244, 19.611], [2.55, 0.106, 14.874], [2.815, 6.57, 17.06], [6.834, 5.982, 16.487], [4.352, 8.771, 10.477], [2.76, 5.698, 20.685], [6.976, 9.77, 13.68], [0.352, 0.673, 14.552], [7.501, 2.673, 15.738], [3.686, 5.106, 12.946], [6.052, 6.868, 10.584], [6.389, 8.101, 19.813], [4.137, 1.291, 13.495], [2.538, 10.111, 17.104], [1.794, 7.473, 15.351], [3.482, 8.467, 14.36], [0.051, 6.835, 14.387], [0.382, 4.137, 11.929], [5.974, 4.447, 18.252], [1.167, 5.856, 18.375], [9.893, 3.109, 19.63], [5.759, 2.327, 17.649], [1.361, 8.487, 18.202], [4.866, 9.796, 13.561], [10.455, 8.944, 13.491]]}, "structure_after_r2SCAN": {"cell_angstrom": [10.5, 10.5, 31.0], "elements": "O Si Si Si O O O Si O O O O O O O Si O O Si Si O O Si O O Si O O Si O Si O Si O Si O O O Si O O O O O Si Si O O O Si O O O O Si O O Si O O O O O Si O Si O Si Si Si O O O O O Hf O Hf O O Hf Hf Hf Hf Hf O O O Hf O O O O Hf O Hf O O O O O O O O O O O O O Hf O Hf Hf O Hf Hf O O O O Hf Hf O O O Hf O O Hf O Hf Hf Hf O O O Hf O O O O Hf O O O Dy Dy O O O O Dy O O O Dy Dy O Dy O O Dy Dy O Dy Dy Dy Dy O O O O O O", "tags": "111010100110101011000100100011101000011111101111011010101000010100111010111121111111212121222221221212221222122122211111211122211122221122122121111111111111111111111111111111", "positions_angstrom": [[0.596, 2.78, 15.091], [5.992, 8.531, 10.466], [1.784, 3.841, 14.898], [6.634, 8.382, 7.642], [8.293, 3.311, 13.274], [3.826, 2.789, 8.957], [6.63, 5.35, 13.73], [9.465, 2.589, 8.41], [0.504, 2.255, 7.946], [9.315, 5.576, 12.913], [2.063, 7.361, 9.831], [0.215, 10.23, 7.904], [1.883, 9.247, 11.647], [9.564, 5.928, 6.223], [6.802, 9.159, 11.658], [0.152, 10.073, 6.268], [6.819, 7.883, 14.59], [9.846, 10.229, 11.195], [8.408, 1.641, 5.973], [4.251, 2.934, 7.417], [5.741, 6.997, 7.644], [4.128, 1.919, 11.442], [5.97, 5.375, 7.565], [7.142, 5.053, 6.501], [8.546, 0.864, 14.192], [5.689, 0.572, 6.235], [8.088, 7.968, 7.099], [10.138, 7.206, 8.533], [10.409, 1.218, 10.953], [7.438, 4.761, 11.333], [6.189, 5.286, 10.487], [8.391, 1.663, 7.608], [3.759, 3.17, 10.557], [6.766, 9.087, 9.084], [2.854, 0.858, 6.281], [1.548, 0.157, 5.609], [4.211, 0.313, 5.565], [1.283, 0.998, 10.105], [0.491, 6.812, 9.851], [3.21, 3.329, 14.278], [4.838, 4.485, 11.002], [9.465, 5.976, 15.965], [2.49, 3.923, 11.271], [4.683, 4.481, 7.118], [2.938, 8.13, 10.985], [6.146, 6.477, 14.833], [4.524, 6.356, 14.775], [9.472, 2.249, 10.046], [3.076, 2.492, 6.356], [7.579, 2.161, 14.167], [0.348, 5.274, 10.168], [6.43, 4.784, 9.001], [10.357, 7.634, 11.146], [9.149, 4.119, 8.013], [6.862, 1.732, 16.861], [2.651, 0.53, 7.891], [1.419, 5.004, 13.699], [9.586, 7.378, 7.0], [9.504, 0.503, 5.575], [8.792, 3.213, 5.574], [6.974, 1.133, 5.384], [3.228, 7.172, 12.289], [6.045, 9.573, 6.729], [0.246, 9.032, 11.838], [5.433, 1.809, 7.272], [8.686, 4.574, 6.52], [0.292, 1.908, 12.34], [8.28, 6.552, 16.897], [7.909, 4.826, 12.866], [1.196, 0.878, 8.525], [8.357, 8.136, 17.218], [10.424, 8.464, 6.102], [8.276, 2.74, 21.735], [4.719, 5.262, 21.645], [8.174, 5.256, 21.718], [8.29, 6.661, 20.33], [9.963, 1.454, 23.658], [3.078, 3.973, 21.285], [8.401, 5.632, 18.244], [6.46, 5.672, 19.964], [4.837, 1.659, 19.625], [9.91, 4.027, 21.34], [10.012, 9.608, 21.31], [6.43, 9.515, 21.235], [6.463, 5.233, 25.046], [9.75, 8.184, 19.769], [4.714, 9.185, 25.411], [1.228, 3.208, 21.765], [4.714, 7.817, 23.94], [10.221, 5.832, 20.539], [2.958, 3.983, 23.46], [6.462, 6.701, 23.652], [9.966, 3.982, 23.463], [9.962, 5.232, 25.049], [2.961, 1.454, 23.655], [8.279, 1.617, 19.853], [4.71, 3.936, 25.411], [1.215, 9.182, 25.412], [6.521, 0.232, 16.352], [9.962, 6.702, 23.656], [3.474, 3.096, 19.542], [1.215, 3.935, 25.423], [1.212, 1.125, 25.473], [8.212, 1.128, 25.472], [0.169, 10.484, 16.534], [8.209, 6.38, 25.47], [6.47, 3.981, 23.463], [4.714, 1.126, 25.465], [4.785, 2.73, 21.781], [4.713, 2.567, 23.939], [6.47, 9.23, 23.457], [9.868, 9.386, 17.951], [1.212, 7.817, 23.937], [1.212, 6.378, 25.47], [8.213, 7.819, 23.938], [1.198, 7.135, 19.848], [8.157, 1.811, 17.82], [1.281, 10.553, 21.224], [9.744, 0.212, 19.417], [1.154, 8.068, 21.761], [9.963, 10.479, 25.043], [2.927, 9.474, 21.391], [4.745, 8.11, 21.839], [4.481, 6.014, 18.275], [2.964, 6.702, 23.656], [6.465, 10.482, 25.042], [9.965, 9.231, 23.456], [8.216, 10.609, 21.435], [6.439, 4.168, 21.436], [8.079, 8.054, 21.768], [1.212, 2.57, 23.947], [8.215, 2.571, 23.944], [2.962, 10.478, 25.042], [8.218, 3.936, 25.421], [1.902, 4.586, 16.314], [3.912, 8.609, 16.555], [2.962, 5.231, 25.047], [6.466, 1.453, 23.652], [4.576, 0.119, 21.091], [4.714, 6.379, 25.473], [8.216, 9.185, 25.413], [4.569, 6.729, 20.247], [2.962, 9.23, 23.455], [6.54, 3.005, 19.778], [6.181, 1.643, 13.583], [10.377, 4.355, 17.596], [5.62, 9.375, 17.804], [4.004, 0.297, 18.348], [3.089, 8.203, 19.802], [6.58, 0.333, 19.494], [2.446, 0.094, 14.788], [2.741, 6.558, 16.971], [6.779, 6.029, 16.33], [4.332, 8.761, 10.43], [2.602, 5.778, 20.502], [6.881, 9.835, 13.637], [0.252, 0.697, 14.468], [7.298, 2.783, 15.648], [3.645, 5.118, 12.905], [6.028, 6.87, 10.591], [6.235, 8.196, 19.679], [4.033, 1.314, 13.465], [2.41, 10.128, 17.01], [1.736, 7.459, 15.263], [3.412, 8.492, 14.3], [0.012, 6.868, 14.256], [0.34, 4.112, 11.896], [6.086, 4.579, 18.075], [1.031, 5.955, 18.235], [9.716, 3.218, 19.496], [5.562, 2.454, 17.554], [1.179, 8.588, 18.108], [4.785, 9.838, 13.495], [10.429, 8.982, 13.426]]}, "notes_on_the_results": {"known_limit": "Where our DFT code holds a lanthanide's 4f shell in the core, it uses pslibrary's PAW files with an added f projector. That projector was set by agreement with VASP, so a repeat in VASP isn't wholly independent. "}, "run_times": ["melt and quench of 2 cells with the learned potential PET-MAD, 64 runs (174 atoms): 2,479 to 5,408 s each on 4 vCPUs (AMD EPYC, Intel Xeon).", "r²SCAN relaxation in our DFT code, 127 runs (174 atoms): 151 to 1,354 s each on 16 vCPUs (AMD EPYC, Intel Xeon).", "HSE06 single point in our DFT code, 4 runs (174 atoms): 646 to 1,273 s each on 16 vCPUs (AMD EPYC, Intel Xeon)."]}